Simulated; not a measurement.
{"formula": "ScRuRhSb", "space_group": "F-43m", "property": "optical response and colour of a metal", "method": {"name": "r²SCAN", "program": "dft", "known_error": "In our tests on 21 metals, its reflectance near 633 nm missed the measured one by 4 percentage points in the median, but by 19 to 28 in copper, TiN and AuAl₂, and in an earlier test by 38 in VN."}, "notes": ["The spectrum is that of independent particles, without local fields or spin–orbit coupling. The free electrons' damping isn't calculated, but taken as 0.1 eV. The transitions between bands are smeared by 0.1 eV, and their lifetimes, which would smooth peaks and dips, are left out.", "A reflectance is a flat surface's at normal incidence, and the colour is that of its mirror reflection in daylight. They and ε are means over polarisations. The film is free-standing and has that mean ε, and the sunlight is AM1.5G. The sphere is far smaller than the wavelength, and a value for a range is a mean over photon energy. The dip is the lowest clear local minimum from 390 to 750 nm, and its place is only rough.", "These are the figures of the magnetic order that is given, and can change much with that order. The plasma energy and colour can be far off if the moments are false.", "The lowest plasmon is taken as the first energy at which ε₁ rises through zero with an ε₂ under 2, or under 5 if that zero is sharp. The strongest peak of energy loss can lie far higher. Over 8 eV ε₁ often grazes zero, so the plasmon can be many eV wide, and another zero could have counted. Its energy hasn't been tested against measurement.", "The remaining notes are on the crystal's structure and ground state.", "The magnetic orders were compared without spin–orbit coupling, which is strong on Ru, and can change which is lowest.", "r²SCAN can give a metal moments that are too large, or that the real one lacks, and can choose the wrong order."], "structure": {"cell": {"a": 6.395}, "sites": [["Sc", "4a", 0, 0, 0], ["Ru", "4c", 0.25, 0.25, 0.25], ["Rh", "4d", 0.75, 0.75, 0.75], ["Sb", "4b", 0.5, 0.5, 0.5]], "relaxed_in": "r²SCAN", "starting_structure": "a calculated one from the Alexandria database"}, "values": {"unscreened_plasma_energy_of_free_electrons_eV": 3.29, "lowest_plasmon_eV": 17.22, "interband_onset_eV": null, "reflectance_percent": {"450 nm": 46, "550 nm": 48, "633 nm": 49, "650 nm": 49}, "permittivity_at_633_nm": {"ε1": 13, "ε2": 20}, "dip_in_reflectance": {"wavelength_nm": 460, "reflectance_percent": 45}, "interband_ε2": {"0.5 eV": 9.8, "0.75 eV": 9.0, "1 eV": 10, "1.25 eV": 8.8, "1.5 eV": 13, "2 eV": 20, "3 eV": 20, "5 eV": 13}, "colour_CIELAB": {"L*": 75, "a*": 0, "b*": 1, "C*": 1}, "sunlight_absorbed_by_an_opaque_piece_percent": 54, "daylight_through_a_10_nm_film_percent": 22, "absorption_of_a_small_sphere_in_water_um2_per_um3": {"400 to 700 nm": 9.5, "700 to 1350 nm": 3.3}, "mean_interband_ε2_from_800_to_2500_nm": 9.9}, "ground_state": {"method": "r²SCAN", "program": "dft", "energy_above_hull_meV_per_atom": 87, "magnetic_order": "ferromagnetic"}, "notes_on_the_results": {"notes": ["The mean ε₁ first rises through zero at 0.69 eV, but with an ε₂ of 12 that is too damped to count as a plasmon. The lowest zero that is sharp, or has little loss, is the plasmon at 17.22 eV.", "Up to 8 eV, the mean ε₂ of the transitions between bands has local peaks of 20 at 1.9 eV, 20 at 2.9 eV, 21 at 4.3 eV and 11 at 7.5 eV. It is already over 1 at 0.3 eV, the lowest energy that is looked at, so no onset is given. A clear window, in which it stays under 1 just above the plasmon, is looked for only where the plasmon lies under 5 eV.", "Between 0.5 and 5 eV, a small sphere of it in water absorbs with its most prominent peak at 3.31 eV, where its cross-section for each volume is 22 μm² per μm³ and ε is 3.3 + 12i. By 5 eV that cross-section has risen further, to 42. The sphere's plasmon needs ε₁ near −3.5 and a small ε₂."]}, "run_times": {"this_property": ["r²SCAN single point with independent-particle optics (4 atoms, 3,456 k-points, 67 bands, k·p interpolation between the k-points, spin-polarised): 91 s on 4 vCPUs (AMD EPYC)."]}}